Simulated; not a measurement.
{"material": "MgEr on GaN(0001)", "family": "contacts to nitride semiconductors", "design": {"semiconductor": "GaN", "face": "(0001)", "contact": "MgEr"}, "name": "MgEr on GaN(0001)", "semiconductor": "GaN", "semiconductor_face": "(0001)", "contact": "MgEr", "contact_structure": "relaxed from COD 1524576", "contact_space_group": "Pm-3m", "spin": "none, so any magnetic order is left out", "terminating_element": null, "segregated_element": null, "method": "Periodic cells of alternating semiconductor and contact, each with two interfaces and its own orientation of the contact, which takes the strain. The learned potential PET-MAD chose each cell's endings and arrangement. Our DFT code then relaxed all but the semiconductor's middle in r²SCAN (PAW, 480 eV). That build's own runs of the bulk crystals set its energies and levels against tables of the crystals' lattices, energies of formation and HSE06 band edges. A barrier joins r²SCAN's Fermi level to the bulk's HSE06 band edges through the electrostatic potential in that middle, with spin–orbit coupling in the valence edge. It is the named face's, and the interface energy is the mean of that face's and the opposite one's. The interface energy is against the bulk semiconductor and the strained contact, whose strain energy is the learned potential's, at the chemical potentials given, which are in the middle of any range that is left free, and against the pure element for any added atoms. That with no reservoir has each cell at the potentials that favour it least, of those that the two crystals allow. A relaxation has settled once its forces are under 0.12 eV/Å and the next step promises under 0.03 eV, or once they are under 0.35 eV/Å and two steps have gained under 0.03 eV.", "check_against_measurements": {"summary": "This method failed its comparison with measurements on such contacts. Against published electron barriers of 13 contacts on GaN and AlN, it was 1.16 eV off (root mean square), though studies of n-type and p-type layers differ by more than that among themselves. Within one study, the difference between two contacts was 1.00 eV off, which is worse than the 0.42 eV of predicting none. AlGaN₂, BN, most compounds and interface energies are unchecked. That comparison came before the search was made to favour stoichiometric faces, and a rerun of most of its cases was still worse than predicting none. The calculated gaps of GaN and AlN are 3.15 and 5.61 eV, against a measured 3.43 (Liu et al., MRS Proceedings) and 6.02 (Physical Review B 82, 075208, 2010). So these values are this method's, and aren't known to be a real contact's.", "properties": {}}, "notes": ["on this polar face the barrier is rough, as the potential's slope in the semiconductor's middle is followed in a straight line to the face", "the 4f electrons of Er are held in the core, as for a trivalent atom", "every interface is clean and at 0 K; the search lets the outer 3 to 4 Å of each crystal mix, which for a reactive metal can take up most or all of the contact, as that may be only 11 Å thick", "the search is short and can miss the lowest arrangement, and the barriers have no image lowering or band bending", "the k-mesh is shifted to leave out the zone's centre, so states at a band's very edge aren't sampled; a negative barrier means that the Fermi level lies in the band, and its size is rough", "VASP supplied the band edges' small steps from the k-mesh to the true extrema, and the spin–orbit shift", "the learned potential was given Y in place of Er", "in choosing the cells, any more or less N than a stoichiometric face has was priced at whichever end of the semiconductor's range of chemical potentials favours it least", "the search could add or remove outer atoms, so the element that meets the contact needn't be the one that usually ends this face"], "caution": "Some of these results are doubtful; see the notes after them.", "electron_barrier_eV": 0.25, "hole_barrier_eV": 2.9, "hse06_band_gap_eV": 3.15, "interface_energy_J_per_m2": -1.59, "interface_energy_with_no_reservoir_J_per_m2": -0.76, "values_are": "means over the cells", "cells_without_a_result": 0, "barrier_standard_error_eV": 0.51, "barrier_standard_error_is": "from these cells' scatter", "chemical_potentials_against_the_elements_eV": {"Ga": -0.65, "N": -0.65, "Mg": -0.08, "Er": -0.08}, "cells": [{"contact_face": "(111)", "contact_strains_percent": [3.8, 3.8], "area_angstrom2": 26.4, "formula": "Er6Ga23Mg5N28", "electron_barrier_eV": -0.26, "hole_barrier_eV": 3.41, "interface_energy_J_per_m2": -1.92, "rough_electron_barrier_at_the_opposite_face_eV": 0.42, "depth_of_the_deepest_atom_whose_bonding_differs_from_the_bulks_angstrom": 5.2, "k_mesh": [6, 6, 1], "largest_force_eV_per_angstrom": 0.102, "relaxation_settled": true, "thickest_mixed_layer_angstrom": 4.1, "contact_atoms": 11, "contact_atoms_over_3.6_angstrom_from_the_semiconductors": 1, "structure_from_the_learned_potential": {"lattice_angstrom": [[0.0, 5.523, 0.0], [-4.783, -2.761, 0.0], [-0.521, -0.801, 32.08]], "species": ["Er", "Mg", "N", "N", "N", "Er", "Ga", "Ga", "N", "N", "N", "Ga", "Ga", "Ga", "N", "N", "N", "Ga", "Ga", "Ga", "N", "N", "N", "Ga", "Ga", "Ga", "N", "N", "N", "Ga", "Ga", "Ga", "N", "N", "N", "Ga", "Ga", "Ga", "N", "N", "N", "Ga", "Ga", "Ga", "Ga", "N", "N", "Ga", "N", "Ga", "Er", "N", "N", "Mg", "Er", "N", "Mg", "Er", "N", "Mg", "Er", "Mg"], "cartesian_positions_angstrom": [[-3.176, 1.85, -12.665], [-1.59, -0.92, -12.399], [-1.963, 2.969, -10.963], [-2.817, 0.214, -10.958], [-4.776, 2.332, -10.96], [0.004, 1.84, -10.628], [-3.185, 1.838, -9.946], [-1.591, -0.921, -9.942], [0.003, 1.842, -8.217], [-3.184, 1.842, -8.061], [-1.591, 4.604, -8.061], [0.003, 0.051, -7.449], [-1.548, 2.739, -7.448], [-3.228, -0.023, -7.448], [-3.193, -0.003, -5.514], [0.002, 0.007, -5.514], [-1.588, 2.759, -5.514], [0.001, 1.842, -4.852], [-1.592, -0.919, -4.865], [-3.186, 1.842, -4.865], [0.0, 1.841, -2.917], [-1.594, -0.92, -2.917], [-3.188, 1.841, -2.917], [-3.188, 0.0, -2.277], [0.0, 0.0, -2.277], [-1.594, 2.761, -2.277], [-3.188, 0.0, -0.32], [0.0, 0.0, -0.32], [-1.594, 2.761, -0.32], [0.0, 1.841, 0.32], [-1.594, -0.92, 0.32], [-3.188, 1.841, 0.32], [0.0, 1.841, 2.277], [-1.594, -0.92, 2.277], [-3.188, 1.841, 2.277], [-3.188, 0.0, 2.917], [0.0, 0.0, 2.917], [-1.594, 2.761, 2.917], [-3.158, -0.012, 4.892], [0.0, -0.009, 4.906], [-1.633, 2.78, 4.854], [-0.003, 1.853, 5.543], [-1.568, -0.93, 5.533], [-3.201, 1.824, 5.51], [-1.172, 2.343, 7.609], [-3.073, 1.672, 7.534], [-1.489, 4.414, 7.728], [-4.553, 2.489, 8.56], [0.086, 1.693, 9.03], [-3.24, -0.234, 7.997], [-1.42, 3.497, 10.438], [-4.296, 1.886, 10.416], [-2.772, -1.02, 11.846], [-4.506, -1.676, 11.026], [-3.15, 1.082, 12.213], [-1.053, 2.057, 12.244], [-1.723, 3.729, 13.379], [-0.084, 1.192, 14.203], [-2.985, 2.877, 14.727], [-3.586, 1.156, 15.66], [-2.035, 3.804, 16.444], [-0.496, 1.061, 17.734]]}, "structure_relaxed_in_r2scan": {"lattice_angstrom": [[0.0, 5.523, 0.0], [-4.783, -2.761, 0.0], [-0.66, -0.735, 31.824]], "species": ["Er", "Mg", "N", "N", "N", "Er", "Ga", "Ga", "N", "N", "N", "Ga", "Ga", "Ga", "N", "N", "N", "Ga", "Ga", "Ga", "N", "N", "N", "Ga", "Ga", "Ga", "N", "N", "N", "Ga", "Ga", "Ga", "N", "N", "N", "Ga", "Ga", "Ga", "N", "N", "N", "Ga", "Ga", "Ga", "Ga", "N", "N", "Ga", "N", "Ga", "Er", "N", "N", "Mg", "Er", "N", "Mg", "Er", "N", "Mg", "Er", "Mg"], "cartesian_positions_angstrom": [[-3.177, 1.842, -12.646], [-1.577, -0.919, -12.421], [-1.948, 2.953, -10.938], [-2.859, 0.207, -10.93], [-4.778, 2.372, -10.924], [-0.006, 1.844, -10.618], [-3.195, 1.843, -9.944], [-1.602, -0.918, -9.964], [-0.003, 1.843, -8.214], [-3.19, 1.842, -8.042], [-1.598, 4.603, -8.058], [-0.005, 0.046, -7.465], [-1.557, 2.742, -7.463], [-3.229, -0.023, -7.463], [-3.196, -0.004, -5.508], [-0.002, 0.008, -5.508], [-1.588, 2.759, -5.507], [-0.001, 1.841, -4.862], [-1.595, -0.92, -4.877], [-3.19, 1.842, -4.879], [0.0, 1.841, -2.917], [-1.594, -0.92, -2.917], [-3.188, 1.841, -2.917], [-3.188, 0.0, -2.277], [0.0, 0.0, -2.277], [-1.594, 2.761, -2.277], [-3.188, 0.0, -0.32], [0.0, 0.0, -0.32], [-1.594, 2.761, -0.32], [0.0, 1.841, 0.32], [-1.594, -0.92, 0.32], [-3.188, 1.841, 0.32], [0.0, 1.841, 2.277], [-1.594, -0.92, 2.277], [-3.188, 1.841, 2.277], [-3.188, 0.0, 2.917], [0.0, 0.0, 2.917], [-1.594, 2.761, 2.917], [-3.17, -0.027, 4.904], [0.003, -0.026, 4.911], [-1.652, 2.782, 4.834], [-0.027, 1.844, 5.526], [-1.57, -0.94, 5.558], [-3.191, 1.805, 5.541], [-1.088, 2.349, 7.602], [-2.984, 1.663, 7.55], [-1.395, 4.413, 7.784], [-4.434, 2.508, 8.59], [0.181, 1.712, 8.989], [-3.042, -0.164, 8.248], [-1.215, 3.463, 10.404], [-4.13, 1.899, 10.415], [-2.542, -0.873, 11.578], [-4.333, -1.658, 11.034], [-3.03, 1.117, 12.214], [-0.946, 2.079, 12.18], [-1.733, 3.807, 13.263], [-0.205, 1.196, 14.202], [-3.089, 2.874, 14.46], [-3.735, 1.189, 15.557], [-2.209, 3.791, 16.23], [-0.652, 1.083, 17.563]]}}, {"contact_face": "(100)", "contact_strains_percent": [3.8, -0.1], "area_angstrom2": 44.0, "formula": "Er13Ga40Mg9N45", "electron_barrier_eV": 0.76, "hole_barrier_eV": 2.4, "interface_energy_J_per_m2": -1.27, "rough_electron_barrier_at_the_opposite_face_eV": 0.32, "depth_of_the_deepest_atom_whose_bonding_differs_from_the_bulks_angstrom": 5.2, "k_mesh": [6, 4, 1], "largest_force_eV_per_angstrom": 0.073, "relaxation_settled": true, "thickest_mixed_layer_angstrom": 2.4, "contact_atoms": 22, "contact_atoms_over_3.6_angstrom_from_the_semiconductors": 6, "structure_from_the_learned_potential": {"lattice_angstrom": [[0.0, 5.523, 0.0], [-7.971, -2.761, 0.0], [0.477, -1.767, 35.542]], "species": ["Mg", "Mg", "Mg", "N", "N", "Er", "Er", "Er", "N", "N", "N", "N", "N", "Ga", "Ga", "Ga", "Ga", "Ga", "N", "N", "N", "N", "N", "Ga", "Ga", "Ga", "Ga", "Ga", "N", "N", "N", "N", "N", "Ga", "Ga", "Ga", "Ga", "Ga", "N", "N", "N", "N", "N", "Ga", "Ga", "Ga", "Ga", "Ga", "N", "N", "N", "N", "N", "Ga", "Ga", "Ga", "Ga", "Ga", "N", "N", "N", "N", "N", "Ga", "Ga", "Ga", "Ga", "Ga", "N", "N", "N", "N", "N", "Ga", "Ga", "Ga", "Ga", "Ga", "Ga", "N", "Ga", "Ga", "N", "Er", "N", "N", "Ga", "N", "Ga", "N", "N", "Er", "Er", "N", "Er", "Mg", "Mg", "Mg", "Er", "Er", "Er", "Mg", "Mg", "Mg", "Er", "Er", "Er"], "cartesian_positions_angstrom": [[-0.268, 1.031, -14.532], [-2.996, 3.432, -14.451], [-5.641, 1.115, -14.512], [-1.479, 4.876, -14.139], [-4.44, -0.569, -14.126], [-2.921, 0.572, -12.827], [-5.709, -1.616, -12.521], [-0.3, 3.789, -12.45], [-6.39, -0.05, -10.855], [-7.963, 2.69, -10.832], [-1.579, 2.775, -10.792], [-4.782, 2.815, -10.727], [-3.197, 0.042, -10.65], [-0.019, 1.763, -10.096], [-6.333, 1.797, -10.083], [-3.189, 1.929, -10.043], [-1.628, 4.616, -9.992], [-4.755, -0.87, -9.951], [-7.97, -0.935, -8.15], [-6.37, 1.827, -8.14], [-3.183, 1.859, -8.105], [-1.591, 4.604, -8.085], [-4.786, -0.908, -8.056], [-7.954, 2.758, -7.462], [-1.583, 2.755, -7.453], [-6.397, 0.001, -7.45], [-4.785, 2.755, -7.448], [-3.181, 0.021, -7.435], [-6.383, 0.001, -5.514], [-3.186, 0.004, -5.503], [-4.785, 2.759, -5.511], [0.005, 0.0, -5.522], [-1.588, 2.76, -5.515], [0.001, 1.838, -4.86], [-4.784, -0.919, -4.864], [-6.377, 1.841, -4.86], [-1.589, 4.603, -4.864], [-3.186, 1.846, -4.859], [0.0, 1.841, -2.917], [-4.783, -0.92, -2.917], [-6.377, 1.841, -2.917], [-1.594, 4.602, -2.917], [-3.188, 1.841, -2.917], [-6.377, 0.0, -2.277], [-3.188, 0.0, -2.277], [-4.783, 2.761, -2.277], [0.0, 0.0, -2.277], [-1.594, 2.761, -2.277], [-6.377, 0.0, -0.32], [-3.188, 0.0, -0.32], [-4.783, 2.761, -0.32], [0.0, 0.0, -0.32], [-1.594, 2.761, -0.32], [0.0, 1.841, 0.32], [-4.783, -0.92, 0.32], [-6.377, 1.841, 0.32], [-1.594, 4.602, 0.32], [-3.188, 1.841, 0.32], [0.0, 1.841, 2.277], [-4.783, -0.92, 2.277], [-6.377, 1.841, 2.277], [-1.594, 4.602, 2.277], [-3.188, 1.841, 2.277], [-6.377, 0.0, 2.917], [-3.188, 0.0, 2.917], [-4.783, 2.761, 2.917], [0.0, 0.0, 2.917], [-1.594, 2.761, 2.917], [-6.355, -0.006, 4.857], [-3.242, -0.012, 4.855], [-4.735, 2.775, 4.887], [-0.02, 0.013, 4.908], [-1.603, 2.752, 4.89], [-0.0, 1.872, 5.474], [-4.802, -0.932, 5.559], [-6.347, 1.882, 5.502], [-1.645, 4.588, 5.625], [-3.159, 1.79, 5.56], [-7.238, 0.706, 7.496], [-3.262, 1.468, 7.531], [-5.031, 2.265, 7.777], [-2.82, -0.51, 7.756], [-4.752, -1.277, 7.764], [-1.739, 2.198, 9.08], [-6.159, 1.342, 9.146], [-1.746, 4.538, 9.371], [-5.754, -0.666, 9.404], [-7.565, -1.35, 9.679], [-7.858, 2.281, 9.828], [-4.938, -0.575, 11.234], [-2.326, 1.74, 11.325], [-5.277, 1.676, 11.335], [-2.588, -0.607, 11.415], [-7.64, 1.615, 11.653], [0.037, 2.114, 11.798], [-5.104, -0.921, 13.481], [-2.638, 1.958, 13.493], [-7.786, 2.045, 13.654], [-5.142, 1.951, 15.587], [-2.519, -0.899, 15.592], [-7.82, -0.789, 15.627], [-5.167, -0.728, 17.6], [-2.504, 1.745, 17.566], [-7.793, 2.0, 17.587], [-5.067, 2.102, 19.465], [-2.493, -1.102, 19.438], [-7.906, -0.722, 19.499]]}, "structure_relaxed_in_r2scan": {"lattice_angstrom": [[0.0, 5.523, 0.0], [-7.971, -2.761, 0.0], [0.463, -1.743, 35.187]], "species": ["Mg", "Mg", "Mg", "N", "N", "Er", "Er", "Er", "N", "N", "N", "N", "N", "Ga", "Ga", "Ga", "Ga", "Ga", "N", "N", "N", "N", "N", "Ga", "Ga", "Ga", "Ga", "Ga", "N", "N", "N", "N", "N", "Ga", "Ga", "Ga", "Ga", "Ga", "N", "N", "N", "N", "N", "Ga", "Ga", "Ga", "Ga", "Ga", "N", "N", "N", "N", "N", "Ga", "Ga", "Ga", "Ga", "Ga", "N", "N", "N", "N", "N", "Ga", "Ga", "Ga", "Ga", "Ga", "N", "N", "N", "N", "N", "Ga", "Ga", "Ga", "Ga", "Ga", "Ga", "N", "Ga", "Ga", "N", "Er", "N", "N", "Ga", "N", "Ga", "N", "N", "Er", "Er", "N", "Er", "Mg", "Mg", "Mg", "Er", "Er", "Er", "Mg", "Mg", "Mg", "Er", "Er", "Er"], "cartesian_positions_angstrom": [[-0.306, 1.006, -14.472], [-3.002, 3.346, -14.41], [-5.631, 1.102, -14.465], [-1.494, 4.824, -14.048], [-4.446, -0.616, -14.05], [-2.942, 0.508, -12.83], [-5.72, -1.617, -12.526], [-0.296, 3.794, -12.45], [-6.393, -0.048, -10.826], [-7.964, 2.691, -10.803], [-1.568, 2.791, -10.762], [-4.794, 2.827, -10.708], [-3.195, 0.046, -10.647], [-0.016, 1.772, -10.106], [-6.34, 1.803, -10.096], [-3.188, 1.932, -10.076], [-1.624, 4.62, -10.002], [-4.762, -0.866, -9.968], [-7.971, -0.934, -8.131], [-6.373, 1.829, -8.123], [-3.185, 1.864, -8.105], [-1.593, 4.608, -8.072], [-4.787, -0.904, -8.052], [-7.956, 2.76, -7.468], [-1.586, 2.757, -7.466], [-6.397, 0.002, -7.458], [-4.786, 2.758, -7.464], [-3.184, 0.027, -7.45], [-6.383, 0.002, -5.507], [-3.186, 0.006, -5.502], [-4.784, 2.761, -5.509], [0.005, 0.002, -5.513], [-1.59, 2.761, -5.511], [-0.001, 1.84, -4.867], [-4.784, -0.918, -4.872], [-6.377, 1.842, -4.867], [-1.591, 4.603, -4.872], [-3.187, 1.846, -4.868], [0.0, 1.841, -2.917], [-4.783, -0.92, -2.917], [-6.377, 1.841, -2.917], [-1.594, 4.602, -2.917], [-3.188, 1.841, -2.917], [-6.377, 0.0, -2.277], [-3.188, 0.0, -2.277], [-4.783, 2.761, -2.277], [0.0, 0.0, -2.277], [-1.594, 2.761, -2.277], [-6.377, 0.0, -0.32], [-3.188, 0.0, -0.32], [-4.783, 2.761, -0.32], [0.0, 0.0, -0.32], [-1.594, 2.761, -0.32], [0.0, 1.841, 0.32], [-4.783, -0.92, 0.32], [-6.377, 1.841, 0.32], [-1.594, 4.602, 0.32], [-3.188, 1.841, 0.32], [0.0, 1.841, 2.277], [-4.783, -0.92, 2.277], [-6.377, 1.841, 2.277], [-1.594, 4.602, 2.277], [-3.188, 1.841, 2.277], [-6.377, 0.0, 2.917], [-3.188, 0.0, 2.917], [-4.783, 2.761, 2.917], [0.0, 0.0, 2.917], [-1.594, 2.761, 2.917], [-6.34, -0.011, 4.853], [-3.23, -0.013, 4.843], [-4.73, 2.769, 4.878], [-0.012, 0.021, 4.897], [-1.602, 2.758, 4.876], [0.005, 1.886, 5.462], [-4.786, -0.943, 5.59], [-6.341, 1.877, 5.515], [-1.634, 4.594, 5.629], [-3.151, 1.784, 5.565], [-7.25, 0.721, 7.513], [-3.234, 1.477, 7.53], [-4.977, 2.285, 7.813], [-2.816, -0.503, 7.776], [-4.742, -1.272, 7.719], [-1.744, 2.205, 9.129], [-6.15, 1.371, 9.111], [-1.762, 4.512, 9.358], [-5.762, -0.662, 9.394], [-7.588, -1.318, 9.654], [-7.883, 2.303, 9.81], [-4.912, -0.555, 11.154], [-2.304, 1.712, 11.257], [-5.366, 1.641, 11.353], [-2.627, -0.56, 11.378], [-7.66, 1.561, 11.568], [-0.011, 2.119, 11.787], [-5.123, -0.947, 13.392], [-2.662, 1.968, 13.398], [-7.828, 2.032, 13.563], [-5.168, 1.955, 15.427], [-2.524, -0.944, 15.441], [-7.84, -0.788, 15.47], [-5.177, -0.712, 17.399], [-2.533, 1.696, 17.367], [-7.821, 2.002, 17.384], [-5.093, 2.132, 19.235], [-2.514, -1.172, 19.184], [-7.927, -0.713, 19.256]]}}], "notes_on_the_results": {"notes": ["in cells 1 and 2 one or more of the contact's atoms have at least four N neighbours, as in their nitride, which the mixed layer's thickness can miss; the barrier is that of this reacted interface", "in cells 1 and 2 the two interfaces together hold much more N than the semiconductor's formula gives, as the search could add and remove atoms; a real contact with less N to draw on could have another barrier", "at electron barriers under 0.29 eV the Fermi level is inside r²SCAN's own conduction band, whose electrons may hold the barrier up", "in all of its cells the two crystals have mixed, so the interface isn't abrupt: the barrier there is that of the mixed layer found, and not of the contact's own crystal and face, and the interface energy includes the heat of that reaction, as far as this thin cell and short search let it go", "the search could add or remove atoms at the chemical potentials given, as if from a reservoir, and the interface energy includes what that gained; had the two crystals been their only source, with pure elements left over, the same cells would give −0.76 J/m², or less if those elements reacted in turn", "the bulk lattices, and any relaxation that isn't's, with its printed forces, are from older builds, which hold a lanthanide's 4f shell in the core by other PAW files: pslibrary's, with an added f projector"]}, "run_times": ["structure search with the learned potential PET-MAD, 2 runs (62 to 107 atoms): 315 to 529 s each on 16 vCPUs (AMD EPYC).", "r²SCAN relaxation in our DFT code, 2 runs (62 to 107 atoms): 71 to 178 s each on 16 vCPUs (AMD EPYC).", "r²SCAN single point of a contact's cell in our DFT code, 2 runs (62 to 107 atoms): 77 to 105 s each on 16 vCPUs (Intel Xeon).", "r²SCAN single point of the bulk semiconductor in our DFT code (4 atoms): 3 s on 16 vCPUs (AMD EPYC).", "r²SCAN single points of the bulk references in our DFT code, 3 runs (2 to 4 atoms): 4 to 7 s each on 8 vCPUs (AMD EPYC, Intel Xeon).", "r²SCAN single points of the bulk references in our DFT code, 3 runs (2 to 4 atoms): 5 to 7 s each on 16 vCPUs (AMD EPYC, Intel Xeon)."]}